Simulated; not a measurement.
{"material": "amorphous SiO₂/largely crystalline HfO₂ with an oxide layer of 75% Mo and 25% La", "family": "dipole layers between amorphous silica and largely crystalline hafnia", "design": {"dopant": "Mo", "codopant": "La", "share": 25}, "added_cations_1e14_per_cm2": {"La": 1.81, "Mo": 5.44}, "method": "Learned potentials made this structure. NEP89 quenched the two films, and PET-MAD relaxed them, and then, with every mass set to 25 u, melted the middle of the stack at 5000 K, held it at 3200 K for 4.5 ps, cooled it to 1400 K in 9 ps and then to 100 K, and relaxed it. r²SCAN at 500 eV (PAW, Γ point, dipole correction) then relaxed it for up to 12 steps, towards 0.12 eV/Å. Atoms tagged 0 stayed where the potentials put them, and those tagged 2 moved as one body. The undoped stacks' and crystalline oxides' values were calculated beforehand in the DFT code, with the same PAW files. A threshold shift is the vacuum step of a blank, which is the same stack with a layer of HfO₂, less this stack's.", "check_against_measurements": "This method missed its check: for six elements, differences between mean shifts were 0.32 V off, where 0.25 was allowed and predicting no change gives 0.44. That supports a large change's direction, and not its size. The other quantities are unchecked. No measured shift was compared for Mo.", "limits": "There is no silicon channel, gate metal or fixed charge, and the layer was put at the interface by hand. The potentials have no explicit long-range electrostatics. PET-MAD's energies favour large dipoles more than r²SCAN's do, so it probably exaggerates differences between layers. The slab's free faces can set its gap. The melt's height is fixed by an assumed volume for each oxide, which the added thickness mostly repeats.", "note": "This is one small glass. Its step scatters from glass to glass by 0.6 to 1.2 V, depending on the layer, so only the mean of many is a prediction. A state's shares are as the DFT code divides it among the atoms, and another division would give other shares.", "zero_of_the_shifts": "The blank only adds HfO₂ to HfO₂, which should shift nothing, yet its vacuum step lies 0.26 ± 0.05 V from that of the stack with no layer, for an unknown cause. So the zero of these shifts is unsure by about that much, and those from the blank were mostly more negative than the measured ones.", "threshold_shift_of_all_cells_V": {"mean": -0.326, "standard_error": 0.084, "cells": 125, "mean_from_the_stack_with_no_layer": -0.053}, "r2SCAN": {"vacuum_step_hafnia_less_silica_eV": -2.0, "slab_gap_eV": 2.581, "highest_filled_state_shares": {"O": 0.95, "Si": 0.03, "Hf": 0.0, "Mo": 0.0, "La": 0.02}, "lowest_empty_state_shares": {"O": 0.36, "Si": 0.0, "Hf": 0.02, "Mo": 0.62, "La": 0.0}, "threshold_shift_V": 0.32, "largest_force_left_eV_per_angstrom": 0.092, "dopants": {"La": {"effective_coordination_number": 4.36, "oxygen_bond_angstrom": 2.39, "share_of_its_oxygens_on_Si": 0.5, "share_of_its_oxygens_on_Hf": 0.0}, "Mo": {"effective_coordination_number": 3.91, "oxygen_bond_angstrom": 1.786, "share_of_its_oxygens_on_Si": 0.09, "share_of_its_oxygens_on_Hf": 0.39}}, "Si_O_Si_bridges": 45, "oxygens_on_one_Si": 6, "O_O_bonds": 0}, "structure_from_the_learned_potentials": {"cell_angstrom": [10.5, 10.5, 31.0], "elements": "O O Si O O Si O Si Si O O O Si O O O O O O O O O O Si O O O O O Si Si O Si Si O O O O Si O O O O Si Si O Si Si Si O O Si Si O Si O O O Si O O O Si O Si O O Si O O O Si O O Hf O O O Hf O Hf O O O O O O Hf O O Hf O O O O O Hf O Hf O Hf O Hf O Hf Hf O Hf Hf Hf O Hf O O Hf O O Hf O Hf O Hf O O O O O O O O Hf Hf O Hf O O O O Hf O Hf O O O O Mo O O O O O O O La O La Mo O O O O O Mo O O O Mo O O Mo Mo O O", "tags": "10111001000001111011110001100110010111100010001010000010110100100001101012122121121112211211112112221122221222212121212211221221111211122221121211111111111111111111111111111", "positions_angstrom": [[6.682, 7.523, 11.571], [4.267, 9.809, 8.98], [5.375, 2.083, 12.147], [0.64, 2.534, 19.93], [1.922, 2.27, 12.648], [1.011, 0.326, 6.933], [6.202, 9.382, 7.06], [9.078, 0.236, 12.029], [4.406, 6.244, 7.402], [1.91, 1.123, 5.832], [3.037, 5.492, 7.792], [6.726, 3.792, 5.372], [10.164, 8.204, 6.82], [1.135, 6.489, 10.102], [1.143, 7.972, 12.857], [2.17, 10.211, 12.841], [0.015, 10.207, 11.411], [7.624, 4.59, 7.79], [2.112, 8.986, 10.491], [9.205, 0.237, 13.616], [4.567, 3.423, 11.805], [4.309, 1.021, 12.687], [8.337, 10.475, 8.05], [10.288, 6.881, 9.362], [7.386, 8.302, 9.099], [1.835, 3.988, 9.515], [8.066, 9.667, 11.315], [5.408, 3.419, 7.654], [9.9, 5.67, 8.356], [2.784, 1.038, 12.136], [5.788, 7.262, 12.897], [10.489, 1.35, 7.638], [3.357, 1.663, 6.358], [1.757, 5.13, 10.66], [8.288, 2.269, 6.719], [0.886, 4.545, 11.888], [3.247, 5.534, 11.152], [2.889, 4.537, 13.557], [7.848, 8.193, 10.656], [9.252, 4.658, 5.868], [2.946, 2.609, 7.639], [0.332, 9.541, 6.207], [2.807, 0.936, 10.511], [2.288, 4.052, 7.968], [7.985, 3.82, 6.4], [8.599, 2.178, 9.354], [7.574, 2.394, 10.541], [4.647, 9.438, 7.439], [2.757, 10.124, 9.53], [0.233, 6.815, 6.185], [1.908, 10.267, 8.157], [6.268, 4.406, 8.643], [8.918, 1.454, 7.957], [4.84, 5.424, 6.036], [1.466, 3.749, 13.185], [10.433, 8.205, 8.434], [5.232, 5.713, 12.865], [6.808, 3.831, 10.096], [7.622, 9.087, 7.714], [9.184, 7.247, 10.528], [4.16, 0.255, 6.586], [5.475, 5.844, 8.61], [1.235, 9.211, 11.863], [4.175, 7.852, 7.192], [10.364, 5.351, 6.824], [8.543, 8.26, 6.661], [1.026, 4.237, 6.966], [4.003, 4.822, 12.383], [6.824, 7.1, 14.209], [4.233, 2.712, 5.442], [6.214, 1.55, 10.882], [5.255, 3.833, 6.057], [8.45, 5.995, 19.931], [6.74, 0.788, 25.568], [7.019, 2.529, 21.471], [6.744, 4.287, 25.577], [1.489, 0.786, 25.568], [7.817, 2.226, 15.942], [2.785, 9.528, 25.199], [8.493, 9.561, 19.922], [7.095, 6.06, 21.526], [9.511, 2.536, 23.808], [5.475, 2.575, 19.977], [2.932, 4.156, 21.213], [7.197, 6.287, 16.939], [9.182, 7.788, 25.62], [6.789, 6.034, 23.616], [4.602, 4.426, 20.063], [5.649, 0.801, 21.901], [6.785, 9.538, 23.61], [1.762, 6.034, 21.436], [2.975, 0.953, 21.515], [2.888, 1.659, 18.734], [5.688, 7.807, 21.993], [6.79, 2.544, 23.614], [9.89, 7.992, 18.134], [9.554, 4.336, 20.263], [1.537, 6.032, 23.616], [2.787, 2.532, 25.202], [6.741, 7.789, 25.569], [7.126, 9.53, 21.513], [5.652, 4.298, 21.904], [8.037, 9.534, 25.194], [4.257, 9.53, 23.808], [0.123, 0.786, 24.094], [8.038, 2.534, 25.198], [8.364, 9.789, 16.514], [8.038, 6.035, 25.201], [2.786, 6.03, 25.203], [0.122, 7.785, 24.095], [3.931, 7.782, 25.626], [4.511, 0.652, 20.137], [3.935, 4.28, 25.628], [8.175, 4.279, 21.762], [5.372, 7.782, 24.098], [0.439, 7.718, 21.927], [4.26, 6.032, 23.815], [9.624, 0.724, 20.26], [1.489, 7.782, 25.571], [0.126, 4.285, 24.098], [3.145, 6.205, 19.684], [1.851, 9.522, 21.482], [9.182, 0.782, 25.619], [9.509, 9.536, 23.802], [0.526, 9.649, 15.956], [3.93, 0.777, 25.621], [1.54, 2.542, 23.615], [3.247, 9.514, 19.987], [0.4, 4.266, 21.933], [2.953, 7.715, 21.714], [4.464, 7.874, 20.316], [5.376, 4.284, 24.102], [0.429, 5.989, 19.993], [1.774, 2.524, 21.614], [2.14, 4.301, 18.178], [4.262, 2.534, 23.814], [1.536, 9.533, 23.612], [9.185, 4.283, 25.622], [5.371, 0.782, 24.096], [8.225, 7.784, 21.709], [9.675, 7.754, 20.205], [1.493, 4.284, 25.576], [5.688, 6.123, 20.084], [9.51, 6.035, 23.812], [4.541, 2.454, 16.122], [6.235, 6.009, 15.593], [6.406, 2.42, 13.377], [1.649, 2.049, 16.573], [2.16, 6.665, 16.734], [0.47, 9.517, 20.11], [10.114, 0.717, 18.152], [5.939, 0.464, 15.214], [4.578, 4.795, 17.975], [2.674, 8.302, 14.542], [8.59, 1.809, 11.709], [10.035, 1.588, 15.123], [3.522, 6.293, 17.742], [4.517, 6.502, 15.897], [4.368, 7.784, 18.14], [0.405, 3.516, 14.331], [4.978, 0.504, 18.007], [10.066, 3.664, 17.903], [9.858, 9.571, 17.281], [4.561, 8.206, 13.276], [0.409, 0.85, 21.94], [5.751, 9.504, 20.055], [3.661, 1.156, 17.069], [8.518, 2.536, 19.99], [8.171, 0.794, 21.753], [6.258, 2.117, 15.197], [1.136, 2.927, 18.073], [3.16, 10.315, 16.102], [6.238, 4.282, 15.266]]}, "structure_after_r2SCAN": {"cell_angstrom": [10.5, 10.5, 31.0], "elements": "O O Si O O Si O Si Si O O O Si O O O O O O O O O O Si O O O O O Si Si O Si Si O O O O Si O O O O Si Si O Si Si Si O O Si Si O Si O O O Si O O O Si O Si O O Si O O O Si O O Hf O O O Hf O Hf O O O O O O Hf O O Hf O O O O O Hf O Hf O Hf O Hf O Hf Hf O Hf Hf Hf O Hf O O Hf O O Hf O Hf O Hf O O O O O O O O Hf Hf O Hf O O O O Hf O Hf O O O O Mo O O O O O O O La O La Mo O O O O O Mo O O O Mo O O Mo Mo O O", "tags": "10111001000001111011110001100110010111100010001010000010110100100001101012122121121112211211112112221122221222212121212211221221111211122221121211111111111111111111111111111", "positions_angstrom": [[6.66, 7.447, 11.482], [4.267, 9.809, 8.98], [5.351, 2.079, 12.062], [1.12, 2.563, 19.835], [1.886, 2.21, 12.751], [1.011, 0.326, 6.933], [6.202, 9.382, 7.06], [9.098, 0.187, 12.028], [4.406, 6.244, 7.402], [1.91, 1.123, 5.832], [3.037, 5.492, 7.792], [6.726, 3.792, 5.372], [10.164, 8.204, 6.82], [1.132, 6.487, 10.109], [1.194, 7.927, 12.846], [2.176, 10.182, 12.837], [0.02, 10.13, 11.39], [7.624, 4.59, 7.79], [2.148, 8.966, 10.487], [9.317, 0.244, 13.606], [4.503, 3.383, 11.668], [4.311, 1.029, 12.676], [8.337, 10.475, 8.05], [10.288, 6.881, 9.362], [7.386, 8.302, 9.099], [1.864, 3.996, 9.526], [8.06, 9.602, 11.378], [5.408, 3.419, 7.654], [9.9, 5.67, 8.356], [2.778, 1.023, 12.146], [5.841, 7.17, 12.844], [10.489, 1.35, 7.638], [3.357, 1.663, 6.358], [1.788, 5.145, 10.663], [8.288, 2.269, 6.719], [0.954, 4.525, 11.904], [3.271, 5.578, 11.159], [2.989, 4.489, 13.536], [7.847, 8.163, 10.646], [9.252, 4.658, 5.868], [2.946, 2.609, 7.639], [0.332, 9.541, 6.207], [2.775, 0.935, 10.521], [2.288, 4.052, 7.968], [7.985, 3.82, 6.4], [8.599, 2.178, 9.354], [7.558, 2.357, 10.527], [4.647, 9.438, 7.439], [2.758, 10.123, 9.529], [0.233, 6.815, 6.185], [1.908, 10.267, 8.157], [6.268, 4.406, 8.643], [8.918, 1.454, 7.957], [4.84, 5.424, 6.036], [1.538, 3.759, 13.211], [10.433, 8.205, 8.434], [5.333, 5.602, 12.824], [6.804, 3.808, 10.094], [7.622, 9.087, 7.714], [9.187, 7.228, 10.527], [4.16, 0.255, 6.586], [5.475, 5.844, 8.61], [1.261, 9.168, 11.854], [4.175, 7.852, 7.192], [10.364, 5.351, 6.824], [8.543, 8.26, 6.661], [1.026, 4.237, 6.966], [4.054, 4.791, 12.325], [6.966, 7.08, 14.078], [4.233, 2.712, 5.442], [6.188, 1.501, 10.811], [5.255, 3.833, 6.057], [8.951, 6.001, 19.865], [7.272, 0.804, 25.48], [7.512, 2.54, 21.379], [7.275, 4.303, 25.49], [2.02, 0.802, 25.48], [8.154, 2.151, 15.722], [3.316, 9.544, 25.111], [8.991, 9.579, 19.822], [7.6, 6.071, 21.437], [10.042, 2.552, 23.721], [5.962, 2.58, 19.898], [3.439, 4.147, 21.149], [7.553, 6.381, 16.798], [9.713, 7.804, 25.532], [7.32, 6.05, 23.528], [5.096, 4.443, 19.98], [6.158, 0.801, 21.807], [7.316, 9.553, 23.523], [2.276, 6.039, 21.352], [3.481, 0.974, 21.405], [3.319, 1.677, 18.63], [6.196, 7.828, 21.897], [7.321, 2.56, 23.526], [10.298, 7.938, 18.064], [10.052, 4.338, 20.188], [2.068, 6.048, 23.528], [3.318, 2.547, 25.114], [7.272, 7.805, 25.481], [7.616, 9.547, 21.412], [6.173, 4.316, 21.823], [8.568, 9.55, 25.106], [4.788, 9.546, 23.721], [0.654, 0.801, 24.006], [8.569, 2.55, 25.11], [8.688, 9.754, 16.559], [8.569, 6.05, 25.113], [3.317, 6.045, 25.116], [0.654, 7.8, 24.007], [4.462, 7.798, 25.538], [5.004, 0.665, 20.024], [4.466, 4.296, 25.54], [8.686, 4.285, 21.686], [5.902, 7.798, 24.01], [0.955, 7.744, 21.84], [4.791, 6.048, 23.727], [10.118, 0.747, 20.174], [2.02, 7.797, 25.483], [0.657, 4.301, 24.011], [3.634, 6.175, 19.651], [2.35, 9.537, 21.382], [9.713, 0.798, 25.531], [10.04, 9.552, 23.715], [0.815, 9.606, 15.889], [4.461, 0.792, 25.534], [2.071, 2.557, 23.527], [3.74, 9.524, 19.896], [0.909, 4.272, 21.852], [3.46, 7.734, 21.629], [4.955, 7.876, 20.214], [5.908, 4.3, 24.014], [0.93, 5.999, 19.922], [2.274, 2.533, 21.518], [2.563, 4.352, 18.016], [4.793, 2.55, 23.727], [2.067, 9.548, 23.524], [9.716, 4.299, 25.534], [5.902, 0.798, 24.008], [8.729, 7.807, 21.627], [10.172, 7.754, 20.134], [2.024, 4.3, 25.488], [6.192, 6.132, 19.998], [10.041, 6.05, 23.724], [4.91, 2.398, 15.98], [6.563, 5.968, 15.506], [6.417, 2.517, 13.226], [2.081, 2.04, 16.461], [2.519, 6.737, 16.733], [0.971, 9.526, 19.999], [10.53, 0.719, 18.064], [6.298, 0.401, 14.943], [5.012, 4.764, 17.942], [2.73, 8.225, 14.532], [8.563, 1.734, 11.688], [10.381, 1.526, 15.037], [3.916, 6.256, 17.665], [4.814, 6.343, 15.851], [4.784, 7.735, 18.061], [0.518, 3.6, 14.403], [5.391, 0.477, 17.895], [10.513, 3.648, 17.828], [10.205, 9.545, 17.275], [4.604, 8.081, 13.262], [0.92, 0.857, 21.847], [6.242, 9.515, 19.948], [4.048, 1.105, 16.967], [9.0, 2.545, 19.91], [8.678, 0.805, 21.669], [6.572, 2.058, 15.018], [1.596, 2.942, 17.959], [3.5, 10.243, 16.061], [6.685, 4.249, 15.221]]}, "run_times": ["melt and quench of 2 cells with the learned potential PET-MAD, 64 runs (173 atoms): 2,351 to 5,609 s each on 4 vCPUs (AMD EPYC, Intel Xeon).", "r²SCAN relaxation, 127 runs (173 atoms): 161 to 933 s each on 16 vCPUs (AMD EPYC, Intel Xeon).", "HSE06 single point, 4 runs (173 atoms): 524 to 1,061 s each on 16 vCPUs (AMD EPYC, Intel Xeon)."]}